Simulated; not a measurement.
{"material": "amorphous Zn₀.₈Si₀.₂O₁.₂ on GaN", "family": "amorphous insulators on GaN and silicon carbide", "design": {"channel": "GaN", "host": "Zn", "guest": "Si", "share": 0.2, "nitrogen": 0}, "what": "band alignment of amorphous Zn₀.₈Si₀.₂O₁.₂ on GaN(0001)", "method": "The line-up is the mean of 10 stacks in r²SCAN, and the insulator's edges are the median of 6 vibrating cells in dielectric-dependent PBE0. All were quenched with the learned potential PET-MAD. The channel's edges are HSE06's, with spin–orbit coupling. The code is our DFT code, but for the channel's lattice and spin–orbit shift and the permittivity, which are VASP's. The interfaces are abrupt, with no interlayer. A stack has a gap if r²SCAN gives it over 0.3 eV at its one k-point. The others are averaged in, and the barriers are unsound if they are the majority. The optical permittivity is from r²SCAN in VASP.", "check_against_measurements": {"summary": "Barriers for holes were compared with 18 photoemission values from three groups, mostly of simple oxides on GaN. A change of insulator within one group's values was 0.63 eV off, against 1.03 eV for predicting no change, but among the metal oxides alone it was hardly better than predicting no change. Barriers for electrons failed the same check (1.6 eV off, no better than no change), and oxynitrides, the interface's own dipole and the other properties are unchecked.", "properties": {"barrier for holes": {"bar": "missed, with an error in a change of 0.63 eV, where 0.5 was allowed and predicting no change gives 1.03", "least_change_taken_as_resolved": "0.65 eV"}}, "failed": {"barrier for electrons": "an error in a change of 1.63 eV, against a bar of 0.50 and 1.60 for predicting no change"}}, "known_limit": "Against 12 measured cases on GaN and SiC, ten of this method's conduction edges were within about 0.8 eV, as often high as low. MgO's was about 3 eV too low, and that of an oxide of Al and Ti 1.5 eV too high. So a change in the barrier for electrons between insulators was no better than predicting none.", "caveats": ["By our own rule, a cell is partly crystallised if its cations' strongest Bragg peak is over half a perfect crystal's. Glassy ones have 0.15 to 0.4 of it, and some lie between.", "The hybrid's gaps of these glasses can miss those of real films by about 2 eV either way. Silica's is 9.9 eV against a measured 8.9 (Afanas'ev and Stesmans, 2000), and MgO's barriers on GaN are 2.3 eV for holes and 0.1 for electrons, against a measured 1.2 and 2.8 (Supardan and colleagues, 2019)."], "against_photoemission": "This very pair wasn't compared. In the check's ZnO on GaN, the barrier for holes is 0.71 eV below one group's measured value. This design may miss by another amount.", "percent_of_stacks_with_a_gap": 100.0, "channel_gap_ev": 3.154, "values": {"electron_barrier_ev": 0.42, "hole_barrier_ev": 0.822, "insulator_gap_ev": 4.396, "density_g_cm3": 4.522, "optical_permittivity": 3.34}, "standard_errors_of_sampling": {"electron_barrier_ev": 0.101, "hole_barrier_ev": 0.108, "insulator_gap_ev": 0.067, "density_g_cm3": 0.032, "optical_permittivity": 0.034}, "partly_crystallised_but_counted_with_the_rest": {"stacks": "0 of 10", "cells_of_the_glass": "0 of 6"}, "definitions": "The barrier for holes is the channel's valence edge less the insulator's, and that for electrons is the insulator's conduction edge less the channel's. By our own rule, the glass's valence edge passes over one filled level for every 20 anions, which in oxides usually puts it 0.2 to 0.7 eV under the highest, and with nitrogen can put it further. Its conduction edge passes over up to as many empty levels that are spread over fewer than ten atoms.", "run_times": ["r²SCAN and HSE06 on the channel's crystal in our DFT code (4 atoms): 11 s on 16 vCPUs (Intel Xeon).", "melt, quench and vibrations of the glass with PET-MAD, 6 runs (132 atoms): 2,754 to 3,947 s each on 4 vCPUs (AMD EPYC).", "r²SCAN relaxation of the glass in our DFT code, 6 runs (132 atoms): 155 to 936 s each on 16 vCPUs (AMD EPYC, Intel Xeon).", "levels of the glass in our DFT code, once with HSE06 and twice with dielectric-dependent PBE0, 6 runs (132 atoms): 481 to 1,036 s each on 16 vCPUs (AMD EPYC, Intel Xeon).", "melt and quench of the insulator on the channel with PET-MAD, 10 runs (320 atoms): 1,332 to 3,681 s each on 16 vCPUs (AMD EPYC).", "r²SCAN relaxation of the stack in our DFT code, 10 runs (410 atoms): 461 to 967 s each on 16 vCPUs (AMD EPYC, Intel Xeon)."]}